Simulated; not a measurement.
{"series": "GaN with 8 X on cation sites, in a cell of 48 formula units, as a film at 0% strain", "what_changes": "the element X", "about": "These values are gathered from the members' own records, and the series may have further members that aren't given here. A pair of members is compared in the methods that have both. The methods disagree on it if two put it in opposite orders, each by more than any stated margin, and it's otherwise too close to tell if one is within that margin. Signs are counted likewise. A percentage is null where the mean size is within the margin. Agreement between methods doesn't show that they're right.", "quantities": [{"quantity": "the wurtzite phase's gap, in eV", "methods_and_checks": ["DFT, from structures that the learned potential PET-MAD proposed. Each semilocal functional has its own relaxations, and any other method is a single point on those of r²SCAN+rVV10. A film is a bulk cell, strained from its own composition's stress-free wurtzite phase. The gap counts a defect's level. The nearest checks against measurements follow. The HSE06 gap, against AlScN, AlBN, AlYN and ZnMgO films: 12% off on 13 values (mark 10%); the changes are 39% off; 7 of 8 go the right way. This missed our marks."], "members": [{"member": "Sc", "r²SCAN+rVV10": 2.71, "r²SCAN": 2.71, "PBEsol": 2.26, "LDA": 2.49, "HSE06": 3.56}, {"member": "B", "r²SCAN+rVV10": 2.68, "r²SCAN": 2.61, "PBEsol": 2.29, "LDA": 2.58, "HSE06": 3.56}, {"member": "Y", "r²SCAN+rVV10": 2.33, "r²SCAN": 2.33, "PBEsol": 1.89, "LDA": 2.07, "HSE06": 3.16}, {"member": "Gd", "r²SCAN+rVV10": 2.22, "r²SCAN": 2.22, "PBEsol": 1.77, "LDA": 1.95, "HSE06": 3.09}, {"member": "La", "r²SCAN+rVV10": 1.66, "r²SCAN": 1.66, "PBEsol": 1.24, "LDA": 1.38, "HSE06": 2.53}, {"member": "Lu", "r²SCAN+rVV10": 2.42, "r²SCAN": 2.42, "PBEsol": 1.98, "LDA": 2.21, "HSE06": 3.26}, {"member": "In", "r²SCAN+rVV10": 1.78, "r²SCAN": 1.77, "PBEsol": 1.34, "LDA": 1.54, "HSE06": 2.63}], "agreement": {"margin": 0.03, "all methods": {"on_each_member's_sign": {"agree": 7, "disagree": 0}, "on_each_pair's_order": {"agree": 20, "disagree": 1}}, "r²SCAN against r²SCAN+rVV10": {"on_each_member's_sign": {"agree": 7, "disagree": 0}, "on_each_pair's_order": {"agree": 20, "disagree": 0, "too_close_to_tell": 1}, "mean_difference": -0.0114, "mean_absolute_difference_as_percent_of_the_mean_size": 0.5, "mean_absolute_difference_in_changes_between_members_as_percent_of_their_mean_size": 4.5}, "PBEsol against r²SCAN+rVV10": {"on_each_member's_sign": {"agree": 7, "disagree": 0}, "on_each_pair's_order": {"agree": 20, "disagree": 0, "too_close_to_tell": 1}, "mean_difference": -0.433, "mean_absolute_difference_as_percent_of_the_mean_size": 19.2, "mean_absolute_difference_in_changes_between_members_as_percent_of_their_mean_size": 4.7}, "LDA against r²SCAN+rVV10": {"on_each_member's_sign": {"agree": 7, "disagree": 0}, "on_each_pair's_order": {"agree": 20, "disagree": 0, "too_close_to_tell": 1}, "mean_difference": -0.226, "mean_absolute_difference_as_percent_of_the_mean_size": 10.0, "mean_absolute_difference_in_changes_between_members_as_percent_of_their_mean_size": 13.6}, "HSE06 against r²SCAN+rVV10": {"on_each_member's_sign": {"agree": 7, "disagree": 0}, "on_each_pair's_order": {"agree": 20, "disagree": 0, "too_close_to_tell": 1}, "mean_difference": 0.856, "mean_absolute_difference_as_percent_of_the_mean_size": 37.9, "mean_absolute_difference_in_changes_between_members_as_percent_of_their_mean_size": 4.5}}}, {"quantity": "the barrier to uniform reversal by the layered hexagonal structure, in meV per formula unit", "methods_and_checks": ["DFT, from structures that the learned potential PET-MAD proposed. Each semilocal functional has its own relaxations, and any other method is a single point on those of r²SCAN+rVV10. A film is a bulk cell, strained from its own composition's stress-free wurtzite phase. A barrier is its top over the starting state, so it leaves out the larger climb from any lower structure on the way. Barriers have no measured values. The nearest checks against measurements follow, for r²SCAN+rVV10. The steepest slope of a uniform reversal's energy against its polarisation, in stress-free cells, against alloy films' coercive fields: 4.0 times as large on 9 values (mark 50%). This missed our marks. In clamped AlScN it's 6 times. Films switch by nuclei and moving walls. That slope's relative changes, against those of coercive fields: the changes are 39% off; 12 of 14 go the right way. This met our marks."], "members": [{"member": "Sc", "r²SCAN+rVV10": 449.0, "r²SCAN": 445.9, "PBEsol": 424.9, "LDA": 443.6, "HSE06": 453.4}, {"member": "B", "r²SCAN+rVV10": 416.0, "r²SCAN": 397.0, "PBEsol": 410.0, "LDA": 437.0, "HSE06": 402.0}, {"member": "Y", "r²SCAN+rVV10": 446.7, "r²SCAN": 439.5, "PBEsol": 420.2, "LDA": 442.2, "HSE06": 445.2}, {"member": "Gd", "r²SCAN+rVV10": 459.3, "r²SCAN": 450.1, "PBEsol": 432.4, "LDA": 455.4, "HSE06": 458.5}, {"member": "La", "r²SCAN+rVV10": 448.9, "r²SCAN": 434.6, "PBEsol": 423.4, "LDA": 446.8, "HSE06": 444.4}, {"member": "Lu", "r²SCAN+rVV10": 455.3, "r²SCAN": 450.5, "PBEsol": 431.3, "LDA": 452.6, "HSE06": 462.5}, {"member": "In", "r²SCAN+rVV10": 552.3, "r²SCAN": 542.1, "PBEsol": 527.1, "LDA": 554.5, "HSE06": 551.4}], "agreement": {"margin": 2.0, "all methods": {"on_each_member's_sign": {"agree": 7, "disagree": 0}, "on_each_pair's_order": {"agree": 17, "disagree": 3, "too_close_to_tell": 1}}, "r²SCAN against r²SCAN+rVV10": {"on_each_member's_sign": {"agree": 7, "disagree": 0}, "on_each_pair's_order": {"agree": 18, "disagree": 1, "too_close_to_tell": 2}, "mean_difference": -9.69, "mean_absolute_difference_as_percent_of_the_mean_size": 2.1, "mean_absolute_difference_in_changes_between_members_as_percent_of_their_mean_size": 15.8}, "PBEsol against r²SCAN+rVV10": {"on_each_member's_sign": {"agree": 7, "disagree": 0}, "on_each_pair's_order": {"agree": 19, "disagree": 0, "too_close_to_tell": 2}, "mean_difference": -22.6, "mean_absolute_difference_as_percent_of_the_mean_size": 4.9, "mean_absolute_difference_in_changes_between_members_as_percent_of_their_mean_size": 15.7}, "LDA against r²SCAN+rVV10": {"on_each_member's_sign": {"agree": 7, "disagree": 0}, "on_each_pair's_order": {"agree": 19, "disagree": 0, "too_close_to_tell": 2}, "mean_difference": 0.657, "mean_absolute_difference_as_percent_of_the_mean_size": 1.3, "mean_absolute_difference_in_changes_between_members_as_percent_of_their_mean_size": 21.4}, "HSE06 against r²SCAN+rVV10": {"on_each_member's_sign": {"agree": 7, "disagree": 0}, "on_each_pair's_order": {"agree": 18, "disagree": 1, "too_close_to_tell": 2}, "mean_difference": -1.44, "mean_absolute_difference_as_percent_of_the_mean_size": 1.0, "mean_absolute_difference_in_changes_between_members_as_percent_of_their_mean_size": 18.6}}}, {"quantity": "the barrier on the lowest free path found, in meV per formula unit", "methods_and_checks": ["DFT, from structures that the learned potential PET-MAD proposed. Each semilocal functional has its own relaxations, and any other method is a single point on those of r²SCAN+rVV10. A film is a bulk cell, strained from its own composition's stress-free wurtzite phase. A barrier is its top over the starting state, so it leaves out the larger climb from any lower structure on the way. On a free path the rows of atoms needn't reverse in step, so its barrier depends on the cell's size. The main method is r²SCAN+rVV10. The other methods have only the saddle that is highest in the main one. Barriers have no measured values. The nearest checks against measurements follow, for r²SCAN+rVV10. The steepest slope of a uniform reversal's energy against its polarisation, in stress-free cells, against alloy films' coercive fields: 4.0 times as large on 9 values (mark 50%). This missed our marks. In clamped AlScN it's 6 times. Films switch by nuclei and moving walls. That slope's relative changes, against those of coercive fields: the changes are 39% off; 12 of 14 go the right way. This met our marks."], "members": [{"member": "Sc", "r²SCAN+rVV10": 104.6, "r²SCAN": 98.9, "PBEsol": 97.5, "LDA": 104.1, "HSE06": 96.7}, {"member": "B", "r²SCAN+rVV10": 111.6, "r²SCAN": 104.2, "PBEsol": 108.3, "LDA": 117.2, "HSE06": 102.0}, {"member": "Y", "r²SCAN+rVV10": 95.3, "r²SCAN": 89.6, "PBEsol": 89.8, "LDA": 96.3, "HSE06": 87.5}, {"member": "Gd", "r²SCAN+rVV10": 93.7, "r²SCAN": 87.9, "PBEsol": 88.1, "LDA": 94.6, "HSE06": 85.2}, {"member": "La", "r²SCAN+rVV10": 70.0, "r²SCAN": 61.6, "PBEsol": 64.3, "LDA": 71.2, "HSE06": 57.7}, {"member": "Lu", "r²SCAN+rVV10": 101.7, "r²SCAN": 96.3, "PBEsol": 95.2, "LDA": 101.7, "HSE06": 94.0}, {"member": "In", "r²SCAN+rVV10": 119.7, "r²SCAN": 113.1, "PBEsol": 111.8, "LDA": 119.8, "HSE06": 111.5}], "agreement": {"margin": 2.0, "all methods": {"on_each_member's_sign": {"agree": 7, "disagree": 0}, "on_each_pair's_order": {"agree": 20, "disagree": 0, "too_close_to_tell": 1}}, "r²SCAN against r²SCAN+rVV10": {"on_each_member's_sign": {"agree": 7, "disagree": 0}, "on_each_pair's_order": {"agree": 20, "disagree": 0, "too_close_to_tell": 1}, "mean_difference": -6.43, "mean_absolute_difference_as_percent_of_the_mean_size": 6.5, "mean_absolute_difference_in_changes_between_members_as_percent_of_their_mean_size": 6.8}, "PBEsol against r²SCAN+rVV10": {"on_each_member's_sign": {"agree": 7, "disagree": 0}, "on_each_pair's_order": {"agree": 20, "disagree": 0, "too_close_to_tell": 1}, "mean_difference": -5.94, "mean_absolute_difference_as_percent_of_the_mean_size": 6.0, "mean_absolute_difference_in_changes_between_members_as_percent_of_their_mean_size": 9.2}, "LDA against r²SCAN+rVV10": {"on_each_member's_sign": {"agree": 7, "disagree": 0}, "on_each_pair's_order": {"agree": 20, "disagree": 0, "too_close_to_tell": 1}, "mean_difference": 1.19, "mean_absolute_difference_as_percent_of_the_mean_size": 1.3, "mean_absolute_difference_in_changes_between_members_as_percent_of_their_mean_size": 11.1}, "HSE06 against r²SCAN+rVV10": {"on_each_member's_sign": {"agree": 7, "disagree": 0}, "on_each_pair's_order": {"agree": 20, "disagree": 0, "too_close_to_tell": 1}, "mean_difference": -8.86, "mean_absolute_difference_as_percent_of_the_mean_size": 8.9, "mean_absolute_difference_in_changes_between_members_as_percent_of_their_mean_size": 9.3}}}, {"quantity": "the polarisation that reverses by the layered hexagonal structure, in μC/cm²", "methods_and_checks": ["DFT, from structures that the learned potential PET-MAD proposed. Each semilocal functional has its own relaxations, and any other method is a single point on those of r²SCAN+rVV10. A film is a bulk cell, strained from its own composition's stress-free wurtzite phase. The nearest checks against measurements follow, for r²SCAN+rVV10. The polarisation, against the remanent one of AlScN, AlBN, AlYN, AlGdN, GaScN and ZnMgO films: 7% off on 15 values (mark 10%); the changes are 37% off; 6 of 6 go the right way. This met our marks."], "members": [{"member": "Sc", "r²SCAN+rVV10": 126.2, "r²SCAN": 125.7, "PBEsol": 126.1, "LDA": 128.5}, {"member": "B", "r²SCAN+rVV10": 142.1, "r²SCAN": 141.3, "PBEsol": 142.2, "LDA": 145.6}, {"member": "Y", "r²SCAN+rVV10": 120.7, "r²SCAN": 120.1, "PBEsol": 120.5, "LDA": 122.8}, {"member": "Gd", "r²SCAN+rVV10": 120.9, "r²SCAN": 120.3, "PBEsol": 120.6, "LDA": 123.0}, {"member": "La", "r²SCAN+rVV10": 120.3, "r²SCAN": 119.6, "PBEsol": 119.8, "LDA": 122.2}, {"member": "Lu", "r²SCAN+rVV10": 123.2, "r²SCAN": 122.8, "PBEsol": 123.2, "LDA": 125.6}, {"member": "In", "r²SCAN+rVV10": 128.8, "r²SCAN": 128.1, "PBEsol": 128.6, "LDA": 131.3}], "agreement": {"margin": 0.3, "all methods": {"on_each_member's_sign": {"agree": 7, "disagree": 0}, "on_each_pair's_order": {"agree": 20, "disagree": 0, "too_close_to_tell": 1}}, "r²SCAN against r²SCAN+rVV10": {"on_each_member's_sign": {"agree": 7, "disagree": 0}, "on_each_pair's_order": {"agree": 20, "disagree": 0, "too_close_to_tell": 1}, "mean_difference": -0.614, "mean_absolute_difference_as_percent_of_the_mean_size": 0.5, "mean_absolute_difference_in_changes_between_members_as_percent_of_their_mean_size": 2.0}, "PBEsol against r²SCAN+rVV10": {"on_each_member's_sign": {"agree": 7, "disagree": 0}, "on_each_pair's_order": {"agree": 20, "disagree": 0, "too_close_to_tell": 1}, "mean_difference": -0.171, "mean_absolute_difference_as_percent_of_the_mean_size": 0.2, "mean_absolute_difference_in_changes_between_members_as_percent_of_their_mean_size": 2.9}, "LDA against r²SCAN+rVV10": {"on_each_member's_sign": {"agree": 7, "disagree": 0}, "on_each_pair's_order": {"agree": 20, "disagree": 0, "too_close_to_tell": 1}, "mean_difference": 2.4, "mean_absolute_difference_as_percent_of_the_mean_size": 1.9, "mean_absolute_difference_in_changes_between_members_as_percent_of_their_mean_size": 6.8}}}]}